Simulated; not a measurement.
{"formula": "CuGaS2", "space_group": "I-42d", "property": "how the gap and the moments change with volume and pressure", "method": {"name": "a calculation under pressure, starting from the crystal as relaxed in vdW-DF-cx", "program": "VASP 6.6.1", "run_in": "vdW-DF-cx", "as_run": ["VASP calculated the response to pressure, in vdW-DF-cx."], "in_general": "The crystal is held at 2% less and more volume, or 1% if its gap is narrow, with its shape and atoms relaxed, in the ground state's own method and magnetic order. The gap is that method's own, and not a hybrid's. No slope counts where the two sides differ widely, as when another band edge or spin state takes over. Our DFT code or VASP gives each cell's forces, stress, moments and levels. Our DFT code relaxes the atoms, and our own scripts do so for VASP, whose stress they correct for its cutoff. They also choose the cells and take differences."}, "values": {"gap's_slope_with_the_logarithm_of_the_volume_in_eV": -5.05, "gap's_slope_with_pressure_in_meV_per_GPa": 59.7, "least_direct_gap's_slope_with_the_logarithm_of_the_volume_in_eV": -5.05, "growth_of_the_moments_for_1%_more_volume_in_%": null, "bulk_modulus_under_hydrostatic_pressure_in_GPa": 85}, "structure": {"cell": {"a": 5.31, "c": 10.521}, "sites": [["Cu", "4a", 0, 0, 0], ["Ga", "4b", 0, 0, 0.5], ["S", "8d", 0.2467, 0.25, 0.125]], "relaxed_in": "vdW-DF-cx", "starting_structure": "a measured one from the Crystallography Open Database"}, "notes_on_the_results": {"notes": ["VASP calculated the response to pressure, in vdW-DF-cx.", "Under pressure: with 2% less and more volume (steps of 0.02 in ln V), and the shape and atoms relaxed, the pressure changes by +1.81 and −1.58 GPa, which is a bulk modulus of 84.6 GPa. Each 1% of volume changes a by 0.34% and c by 0.32%.", "The vdW-DF-cx gap changes by +102 meV when squeezed and by −100 meV when stretched, so dE/d ln V is −5.05 eV and dE/dP is 59.7 meV per GPa.", "The gap stays direct, so the least direct gap has the same slope."]}, "run_times": {"this_calculation": ["The learned potential PET-OMat, finite-difference Hessian to precondition DFT's relaxation, 5 runs (8 atoms): 8 to 9 s each on 4 vCPUs, summing to 43 s.", "VASP, vdW-DF-cx relaxation in a fixed cell, 5 runs (8 atoms, 245 k-points): from 49 s (1 step) to 90 s (2 steps) on 16 vCPUs, summing to 5.7 min.", "VASP, vdW-DF-cx single point with band energies, 3 runs (8 atoms, 147 k-points, bands at 40 k-points): 39 to 45 s each on 16 vCPUs, summing to 2.1 min.", "Together these used 2.1 vCPU-hours."]}}